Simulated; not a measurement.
{"formula": "NaPuW2O8", "space_group": "I-4", "property": "electric field gradients and quadrupole couplings", "method": {"name": "r²SCAN+U (U = 1 eV on Pu and 3 eV on W)", "program": "dft", "known_error": "In our tests on 74 crystals, none a known magnet or with a U, 83 quadrupole couplings lay typically 10% from the measured ones, but small ones can be far off, and in four salts with nearly degenerate d orbitals Fe's Mössbauer splittings were mostly 1.6 to 3 times too large."}, "notes": ["The gradients are for atoms at rest. Vzz is the tensor's principal value of largest size. A coupling is the size of eQVzz/h, for the isotope's tabulated quadrupole moment Q (Stone, IAEA, INDC(NDS)-0833, 2021). A site's number counts its element's sites in the structure's order.", "Spin–orbit coupling is left out, which can move the gradients at and beside Pu and W. In our tests it moved some heavy elements' by next to nothing, and Bi's in Bi₂Se₃ by over half.", "We haven't compared a gradient at W1 and W2 with measurement, so the known error doesn't cover it.", "The remaining notes are on the crystal's structure and ground state.", "With spin–orbit coupling a gap in r²SCAN+U is usually too narrow, so it needn't be nearer the real one than the gap without.", "r²SCAN+U can choose the wrong magnetic order, or give one to a crystal that really has none."], "caution": "The crystal's structure or ground state is in some doubt; see the notes after the results.", "values": {"sites": {"Na": {"Vzz_1e21_V_per_m2": -0.31, "asymmetry": 0.05, "Vzz_axis": "along c", "isotope": "23Na", "quadrupole_coupling_size_MHz": 0.783, "highest_NQR_line_MHz": 0.392}, "Pu": {"Vzz_1e21_V_per_m2": null}, "W1": {"Vzz_1e21_V_per_m2": 5.38, "asymmetry": 0.25}, "W2": {"Vzz_1e21_V_per_m2": 21.6, "asymmetry": 0.02}, "O1": {"Vzz_1e21_V_per_m2": 2.88, "asymmetry": 0.27, "isotope": "17O", "quadrupole_coupling_size_MHz": 1.79, "highest_NQR_line_MHz": 0.528}, "O2": {"Vzz_1e21_V_per_m2": 2.77, "asymmetry": 0.32, "isotope": "17O", "quadrupole_coupling_size_MHz": 1.72, "highest_NQR_line_MHz": 0.505}}}, "structure": {"cell": {"a": 5.308, "c": 11.389}, "sites": [["Na", "2a", 0, 0, 0], ["Pu", "2c", 0, 0.5, 0.25], ["W", "2b", 0, 0, 0.5], ["W", "2d", 0, 0.5, 0.75], ["O", "8g", 0.1484, 0.2361, 0.4116], ["O", "8g", 0.1572, 0.7376, 0.8343]], "relaxed_in": "r²SCAN+U (U = 1 eV on Pu and 3 eV on W)", "starting_structure": "a calculated one from the Open Quantum Materials Database"}, "ground_state": {"method": "r²SCAN+U", "program": "dft", "energy_above_hull_meV_per_atom": 0, "magnetic_order": "ferromagnetic", "kind_of_order_is_decided_in_this_method": false}, "notes_on_the_results": {"notes": ["In 10²¹ V/m², Vzz comes out as −18.1 (asymmetry 0.57) at Pu. That isn't given as a value, since the f shell may be partly filled, and this calculation can't be relied on for which of its orbitals are filled.", "The gradients are those of the magnetic state, whose order, uneven filling of the orbitals or slight distortion can give a site a gradient or an asymmetry that the structure's symmetry forbids. Where it makes a site's atoms differ, the largest is given. Vzz runs from +2.72 to +2.88 at O1 and from +2.65 to +2.77 at O2. An NQR line leaves out the hyperfine field of that order, which would split it.", "The remaining notes are on the crystal's structure and ground state.", "The ground state's moments on plutonium are the spins alone, without the orbital moments that spin–orbit coupling brings. The real moments on plutonium, and their order, may be quite different, or they may vanish.", "The magnetic order is undecided, since the lowest states are too close to rank with confidence.", "The gap depends on the order: in r²SCAN+U and on the same k-points, another state, with opposed spins and no net moment, has a gap that is 0.06 eV wider.", "An order of the f orbitals strains the crystal by up to 0.3% and shifts atoms by up to 0.02 Å, which is averaged out in the structure that is given.", "The electrons with a U may settle in several states, and this is the lowest that a search found in this cell."]}, "run_times": {"this_property": ["r²SCAN+U single point with electric field gradients (12 atoms, 288 k-points, spin-polarised): 72 s on 16 vCPUs (Intel Xeon)."]}}